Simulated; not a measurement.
{"material": "HfO2 with Ti on 25% of the cation sites, stress-free", "series": ["HfO2 with 8 X on cation sites, in a cell of 32 formula units, stress-free: the element X changes", "HfO2 with n Ti on cation sites, in a cell of 32 formula units, stress-free: the number n changes", "Fluorite oxides with 8 Ti on cation sites, in a cell of 32 formula units, stress-free: the host changes"], "method": "Plane-wave PAW DFT in our DFT code, with static nuclei, in a neutral periodic cell of 32 formula units, Hf24Ti8O64. Structures were searched with the learned potential PET-MAD, which also proposed the steps, and relaxed on r²SCAN+rVV10's forces at the k-point (¼, ¼, ¼). Values in r²SCAN, PBEsol and LDA are each relaxed again in that functional, on its own lattice, and HSE06's are single points on the r²SCAN+rVV10 structures. Energies, gaps and charges are taken on four k-points that include Γ, after a search for lower electronic states, which also tries spin in the main method, and in the others if the gap is narrow. A gap is between the last filled and the first empty level there, a defect's included. The smooth cutoff is centred at 570 eV, or 510 eV in HSE06. The cell's edges are free and its angles held, but for the monoclinic phase's own. The polar phase's long axis is a, its polar and spacer layers alternate along b, and its polar axis is c. Space groups are those of the pure oxides. Each phase was tested for a plateau by relaxing its atoms further, towards 0.001 eV/Å, and then its cell if they moved, and any fall of over 0.5 meV per formula unit was kept. The cations are in one fixed quasi-random arrangement. Coordinations are Hoppe's effective ones, with their weighted bond lengths. The search for the tetragonal phase leans against forms in which Hf and Zr lose their eighth bond, and of two searches for a sevenfold phase, one that keeps it whole is preferred to one that half collapses. Two cells' levels are lined up by the mean electrostatic potential at their O atoms. There is no vibrational, surface or interface energy.", "known_errors": ["The checks against measurements give mean differences, for r²SCAN+rVV10 unless another method is named. Our marks were set beforehand. A value's is in brackets, and changes between compositions or stresses have to be within 50% of their size, with 80% going the right way.", "The polar phase's lattice constants, against measured ones of HfO2 with Ce, Y or Zr and of ZrO2: 0.6% off on 16 values (mark 1%). This met our marks.", "The HSE06 gap, against a film of Hf0.5Zr0.5O2: 6% too high on 1 value (mark 10%). This met our marks.", "The tetragonal phase's energy over the monoclinic's at 0 K, against the heats of that change in hot HfO2 and ZrO2: 28% too high on 2 values (mark 30%); the change is 98% off. This missed our marks.", "Whether the dopants with which one lab found a high remanent polarisation (Y, La, Sr, Ba, Nd, Sm and Er) favour polar over monoclinic HfO2, at 6.25%, more than those with a low one (Al, Ga, In, Mg, Co and Ni): 42 of 42 pairs go the right way. This met our marks. The order within either group wasn't tested.", "Which way HfO2's phases move with more Y, Sr, Ba, Mg or Ce, against experiment: 5 of 6 go the right way. This met our marks. The wrong one is Mg's.", "Other dopants weren't checked, nor the effects of vacancies or strain.", "VASP's r²SCAN+rVV10 differs by 6% on 23 energies (of 36 meV per formula unit on average).", "In undoped crystals, on 33 energies (of 47 meV per formula unit on average), the differences from the RPA are 6% for r²SCAN+rVV10, 33% for r²SCAN, 13% for PBEsol, 35% for LDA and 50% for HSE06.", "A doped cell's stress-free phases are searched twice, the second time harder. So a lower form may remain.", "Another quasi-random arrangement of the dopants changed 84 energies between phases by 24% on average, and 28 meV per formula unit at most."], "doubts": ["Some of these results are doubtful; see the notes after them."], "energy_over_the_polar_phase_meV_per_formula_unit": {"monoclinic (P2₁/c)": {"r²SCAN+rVV10": -65.0, "PBEsol": -81.2, "LDA": -70.9, "HSE06": -90.4, "methods_agree_on_the_sign": "yes among these, but the polar phase isn't kept in r²SCAN"}, "antipolar orthorhombic (Pbca)": {"r²SCAN+rVV10": -11.5, "PBEsol": -9.3, "LDA": -13.2, "HSE06": -0.1, "methods_agree_on_the_sign": "too close to tell among these, but the polar phase isn't kept in r²SCAN"}, "non-polar orthorhombic (Pbcn)": {"r²SCAN+rVV10": -15.7, "PBEsol": -10.7, "LDA": 45.1, "HSE06": -85.1, "methods_agree_on_the_sign": "no among these, but the polar phase isn't kept in r²SCAN"}}, "lowest_of_these": {"r²SCAN+rVV10": "monoclinic", "PBEsol": "monoclinic", "LDA": "monoclinic", "HSE06": "monoclinic"}, "r²SCAN+rVV10_over_the_polar_phase_in_two_other_quasi_random_arrangements_searched_once_meV_per_formula_unit": [{"monoclinic": -61.1, "antipolar": -11.0, "tetragonal": 14.9, "Pbcn": -9.9}, {"monoclinic": -61.1, "antipolar": -11.2, "tetragonal": -1.8, "Pbcn": -12.1}], "changes": {"from": "HfO2, stress-free", "the monoclinic (P2₁/c) phase's energy over the polar phase's, in meV per formula unit": {"r²SCAN+rVV10": -20.8, "PBEsol": -20.4, "LDA": -21.3, "HSE06": -21.1, "methods_agree_on_the_sign": "yes among these, but the polar phase isn't kept in r²SCAN"}, "the antipolar orthorhombic (Pbca) phase's energy over the polar phase's, in meV per formula unit": {"r²SCAN+rVV10": 8.3, "PBEsol": 7.4, "LDA": 5.4, "HSE06": 13.3, "methods_agree_on_the_sign": "yes among these, but the polar phase isn't kept in r²SCAN"}, "the non-polar orthorhombic (Pbcn) phase's energy over the polar phase's, in meV per formula unit": {"r²SCAN+rVV10": -81.6, "PBEsol": -73.3, "LDA": -77.9, "HSE06": -81.0, "methods_agree_on_the_sign": "yes among these, but the polar phase isn't kept in r²SCAN"}, "the polar phase's gap, in eV": {"r²SCAN+rVV10": -1.93, "PBEsol": -1.7, "LDA": -1.7, "HSE06": -1.84, "methods_agree_on_the_sign": "yes among these, but the polar phase isn't kept in r²SCAN"}, "the polar phase's last filled and first empty levels, in eV": {"HSE06": [0.13, -1.72]}}, "phases": {"polar orthorhombic (Pca2₁)": {"search": "PET-MAD relaxed 27 starts, of which 0 kept this phase, and r²SCAN+rVV10 refined 2.", "r²SCAN+rVV10": {"a_b_c_A": [5.194, 4.939, 4.986], "volume_per_cation_site_A3": 31.98, "by_element": {"Ti": {"coordination": 6.1, "bond_A": 2.018, "bader_charge_e": 2.36}, "Hf": {"coordination": 6.7, "bond_A": 2.12, "bader_charge_e": 2.73}, "O": {"coordination": 3.3, "bond_A": 2.09, "bader_charge_e": -1.32}}, "mean_anion_shifts_from_fluorite_A": {"tetragonal_along_a": 0.371, "polar_along_c": 0.273, "antipolar_along_c": 0.28}, "rms_shift_from_the_pure_phase_A": 0.08}, "PBEsol": {"a_b_c_A": [5.188, 4.938, 4.983]}, "LDA": {"a_b_c_A": [5.128, 4.897, 4.936]}, "gap_eV": {"r²SCAN+rVV10": 3.05, "PBEsol": 2.68, "LDA": 2.67, "HSE06": 4.3}}, "monoclinic (P2₁/c)": {"search": "PET-MAD relaxed 51 starts, of which 51 kept this phase, and r²SCAN+rVV10 refined 2.", "r²SCAN+rVV10": {"a_b_c_A": [5.223, 5.018, 5.11], "angles_deg": [90.0, 90.0, 99.3], "volume_per_cation_site_A3": 33.04, "by_element": {"Ti": {"coordination": 6.0, "bond_A": 2.007, "bader_charge_e": 2.35}, "Hf": {"coordination": 6.7, "bond_A": 2.116, "bader_charge_e": 2.72}, "O": {"coordination": 3.3, "bond_A": 2.089, "bader_charge_e": -1.31}}}, "r²SCAN": {"a_b_c_A": [5.257, 5.041, 5.109], "angles_deg": [90.0, 90.0, 99.4]}, "PBEsol": {"a_b_c_A": [5.225, 5.021, 5.108], "angles_deg": [90.0, 90.0, 99.6]}, "LDA": {"a_b_c_A": [5.163, 4.971, 5.072], "angles_deg": [90.0, 90.0, 99.6]}, "gap_eV": {"r²SCAN+rVV10": 3.1, "r²SCAN": 3.11, "PBEsol": 2.72, "LDA": 2.72, "HSE06": 4.33}, "last_filled_and_first_empty_levels'_shifts_from_the_polar_phase_eV": {"HSE06": [0.06, 0.09]}}, "antipolar orthorhombic (Pbca)": {"search": "PET-MAD relaxed 51 starts, of which 51 kept this phase, and r²SCAN+rVV10 refined 2.", "r²SCAN+rVV10": {"a_b_c_A": [5.156, 4.914, 4.987], "volume_per_cation_site_A3": 31.59, "by_element": {"Ti": {"coordination": 6.5, "bond_A": 2.038, "bader_charge_e": 2.36}, "Hf": {"coordination": 6.8, "bond_A": 2.123, "bader_charge_e": 2.73}, "O": {"coordination": 3.4, "bond_A": 2.096, "bader_charge_e": -1.32}}}, "r²SCAN": {"a_b_c_A": [5.167, 4.929, 5.003]}, "PBEsol": {"a_b_c_A": [5.154, 4.914, 4.985]}, "LDA": {"a_b_c_A": [5.112, 4.872, 4.938]}, "gap_eV": {"r²SCAN+rVV10": 2.98, "r²SCAN": 2.96, "PBEsol": 2.59, "LDA": 2.61, "HSE06": 4.22}, "last_filled_and_first_empty_levels'_shifts_from_the_polar_phase_eV": {"HSE06": [-0.09, -0.17]}}, "tetragonal (P4₂/nmc)": {"search": "PET-MAD relaxed 27 starts, of which 0 kept this phase, and r²SCAN+rVV10 refined 2.", "not_found": "In r²SCAN+rVV10 it relaxed to a structure nearer to the polar phase. It ended 0.26 Å rms from the pure polar phase, with 0 atoms over 0.7 Å from its sites, and 40% of the way to the Pbcn phase. That end lies at -13.9 meV per formula unit from the polar phase."}, "non-polar orthorhombic (Pbcn)": {"search": "PET-MAD relaxed 51 starts, of which 51 kept this phase, and r²SCAN+rVV10 refined 2.", "r²SCAN+rVV10": {"a_b_c_A": [5.657, 4.82, 5.118], "volume_per_cation_site_A3": 34.89, "by_element": {"Ti": {"coordination": 5.5, "bond_A": 1.96, "bader_charge_e": 2.37}, "Hf": {"coordination": 5.8, "bond_A": 2.073, "bader_charge_e": 2.73}, "O": {"coordination": 2.8, "bond_A": 2.04, "bader_charge_e": -1.32}}}, "r²SCAN": {"a_b_c_A": [5.683, 4.826, 5.134]}, "PBEsol": {"a_b_c_A": [5.659, 4.824, 5.113]}, "LDA": {"a_b_c_A": [5.59, 4.798, 5.063]}, "gap_eV": {"r²SCAN+rVV10": 3.61, "r²SCAN": 3.58, "PBEsol": 3.22, "LDA": 3.27, "HSE06": 4.86}, "last_filled_and_first_empty_levels'_shifts_from_the_polar_phase_eV": {"HSE06": [-0.35, 0.21]}}}, "r²SCAN+rVV10_structure_of_the_polar_phase": {"cell_A": [[10.389, 0.0, 0.0], [0.0, 9.877, 0.0], [0.0, 0.0, 9.972]], "fractional_positions": {"Ti": "0.0185 0.0027 0.0015; 0.2328 0.5084 0.2520; 0.4869 0.2516 0.2530; 0.5245 0.5026 0.5045; 0.4847 0.7395 0.7456; 0.7312 0.5056 0.2526; 0.7309 0.5120 0.7493; 0.7669 0.7417 0.0028", "Hf": "0.0137 0.0087 0.5002; 0.9847 0.2422 0.2492; 0.9838 0.2419 0.7539; 0.0171 0.5111 0.0024; 0.0146 0.5093 0.4970; 0.9829 0.7412 0.2446; 0.9803 0.7403 0.7494; 0.2357 0.0123 0.2501; 0.2333 0.0056 0.7527; 0.2666 0.2449 0.0041; 0.2667 0.2453 0.5002; 0.2356 0.5104 0.7469; 0.2697 0.7400 0.9958; 0.2664 0.7383 0.4969; 0.5137 0.0060 0.0060; 0.5138 0.0101 0.4963; 0.4851 0.2412 0.7517; 0.5197 0.5135 0.9936; 0.4824 0.7360 0.2495; 0.7340 0.0088 0.2472; 0.7345 0.0042 0.7535; 0.7648 0.2423 0.9984; 0.7628 0.2456 0.5017; 0.7618 0.7367 0.4972", "O": "0.1358 0.1476 0.1270; 0.1151 0.1474 0.3763; 0.1349 0.1462 0.6270; 0.1109 0.1404 0.8806; 0.0689 0.4145 0.1847; 0.1866 0.4147 0.4269; 0.0670 0.4103 0.6791; 0.1856 0.4117 0.9279; 0.1416 0.6422 0.1281; 0.1125 0.6454 0.3731; 0.1328 0.6457 0.6241; 0.1154 0.6476 0.8755; 0.0633 0.9151 0.1747; 0.1826 0.9113 0.4284; 0.0655 0.9101 0.6800; 0.1785 0.9128 0.9363; 0.3919 0.1211 0.1324; 0.3675 0.1129 0.3764; 0.3842 0.1017 0.6286; 0.3635 0.1054 0.8805; 0.3165 0.3513 0.1926; 0.4426 0.3497 0.4343; 0.3189 0.3397 0.6812; 0.4361 0.3409 0.9310; 0.3871 0.6061 0.1188; 0.3555 0.6046 0.3638; 0.3951 0.6053 0.6156; 0.3706 0.6047 0.8672; 0.3200 0.8476 0.1710; 0.4297 0.8412 0.4258; 0.3174 0.8312 0.6861; 0.4360 0.8389 0.9214; 0.6361 0.1476 0.1269; 0.6108 0.1545 0.3723; 0.6332 0.1390 0.6266; 0.6148 0.1381 0.8776; 0.5657 0.4035 0.1840; 0.6857 0.4174 0.4262; 0.5708 0.4094 0.6714; 0.6837 0.4116 0.9175; 0.6436 0.6381 0.1247; 0.6083 0.6390 0.3789; 0.6377 0.6370 0.6283; 0.6137 0.6509 0.8691; 0.5645 0.9101 0.1841; 0.6815 0.9121 0.4305; 0.5634 0.8956 0.6823; 0.6886 0.9002 0.9399; 0.8878 0.1073 0.1214; 0.8630 0.1068 0.3749; 0.8818 0.1098 0.6266; 0.8639 0.1046 0.8760; 0.8123 0.3530 0.1848; 0.9338 0.3370 0.4345; 0.8117 0.3515 0.6866; 0.9347 0.3408 0.9361; 0.8848 0.6098 0.1186; 0.8586 0.6005 0.3655; 0.8819 0.6041 0.6226; 0.8556 0.6129 0.8725; 0.8118 0.8372 0.1746; 0.9307 0.8381 0.4269; 0.8169 0.8409 0.6760; 0.9346 0.8474 0.9367"}}, "notes_on_the_results": {"doubts": ["In r²SCAN, the polar phase relaxed to a structure nearer to the Pbcn phase. It ended 0.09 Å rms from the pure Pbcn phase, with 0 atoms over 0.7 Å from its sites, and 0% of the way to the monoclinic phase."]}, "run_times": ["one phase's search with PET-MAD, and its r²SCAN+rVV10 relaxations in our DFT code, 20 runs (96 atoms): 133 to 731 s each on 8 vCPUs (AMD EPYC, Intel Xeon).", "tighter r²SCAN+rVV10 relaxations of the phases in our DFT code, 14 runs (96 atoms): 53 to 170 s each on 8 vCPUs (AMD EPYC, Intel Xeon).", "r²SCAN+rVV10 single points in our DFT code, with a search for lower electronic states and Bader charges (96 atoms): 1,019 s on 16 vCPUs (Intel Xeon).", "the phases, bands and saddle relaxed again in r²SCAN, in our DFT code, with steps from PET-MAD (96 atoms): 655 s on 8 vCPUs (Intel Xeon).", "tighter r²SCAN relaxations of the phases in our DFT code (96 atoms): 360 s on 8 vCPUs (Intel Xeon).", "r²SCAN single points in our DFT code, with a search for lower electronic states (96 atoms): 157 s on 16 vCPUs (AMD EPYC).", "the phases, bands and saddle relaxed again in PBEsol, in our DFT code, with steps from PET-MAD (96 atoms): 2,434 s on 8 vCPUs (Intel Xeon).", "tighter PBEsol relaxations of the phases in our DFT code (96 atoms): 353 s on 8 vCPUs (Intel Xeon).", "PBEsol single points in our DFT code, with a search for lower electronic states (96 atoms): 196 s on 8 vCPUs (AMD EPYC).", "the phases, bands and saddle relaxed again in LDA, in our DFT code, with steps from PET-MAD (96 atoms): 3,513 s on 8 vCPUs (Intel Xeon).", "tighter LDA relaxations of the phases in our DFT code (96 atoms): 330 s on 8 vCPUs (Intel Xeon).", "LDA single points in our DFT code, with a search for lower electronic states (96 atoms): 183 s on 8 vCPUs (AMD EPYC).", "HSE06 single points in our DFT code, with a search for lower electronic states (96 atoms): 1,745 s on 16 vCPUs (AMD EPYC).", "r²SCAN+rVV10 single points in our DFT code, with a search for lower electronic states, 2 runs (96 atoms): 187 to 195 s each on 16 vCPUs (Intel Xeon).", "HSE06 single points in our DFT code, with a search for lower electronic states, 2 runs (96 atoms): 64 to 92 s each on one H100."]}